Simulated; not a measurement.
{"material": "amorphous Be₂Ga₂O₅ on InP", "family": "amorphous insulators on silicon, germanium and other cubic channels", "design": {"channel": "InP", "host": "Be", "guest": "Ga", "share": 0.5, "nitrogen": 0}, "what": "one periodic stack of amorphous Be₂Ga₂O₅ and InP(001), with two interfaces", "formula": "Be42Ga42In48O117P40", "method": "A stack is periodic, with two abrupt interfaces on InP(001), and has no native oxide, interlayer, hydrogen or fixed charge. Both of the channel's faces end in In. The insulator has just enough extra anions to take the electrons of the faces' cut bonds. The insulator was melted and quenched between the faces by the learned potential PET-MAD, with every mass set to 25 u, under restraints that keep the channel whole, its back bonds free of anions, the anions apart and the film unpolarised. Then r²SCAN relaxed it for up to about eight steps at one k-point, with the channel's inner planes held, and lined up the two sides by the potentials at their atoms. The insulator's edges are medians over 6 cells of the glass alone, which PET-MAD quenched and r²SCAN relaxed. They are from PBE0 with 1/ε∞ of exact exchange, in one snapshot of PET-MAD's zero-point and 300 K vibrations. The channel's edges are HSE06's at r²SCAN's lattice, with the valence edge raised as spin–orbit coupling raises r²SCAN's. The code is our DFT code, but for the channel's lattice and spin–orbit shift and the glass's ε∞, which are VASP's.", "check_against_measurements": {"summary": "This method failed its check, against internal photoemission from one group on 12 channels and photoemission from seven groups on silicon. Between channels, a change in the insulator's conduction edge over the channel's valence edge was 0.68 eV off (root mean square), where 0.5 was allowed and predicting no change gives 0.70. A change of insulator was 0.69 eV off for electrons, against 0.64, and 0.87 for holes, against 0.92. Without silica, both were about twice as far off as predicting no change. Against internal photoemission, the conduction edges of insulators other than silica lay 0.5 eV too low on silicon, on average, and 0.5 eV too high on germanium. Barriers for holes were 0.7 eV too high on average, and Al₂O₃'s and HfO₂'s on silicon 0.9 to 2.3 eV too high. Nine of the alloy channels weren't compared, SiGe among them. The channel's gap, which the barrier for electrons subtracts, is unchecked, as are the density, the permittivity and the bonds.", "properties": {}}, "caveats": ["The potential feels no long-range field, and it sets where the ions near the interface end up, and so the interface's dipole. Melting eight pairs again in r²SCAN moved their mean barriers by up to 0.7 eV, and the standard errors leave that out.", "A stack has a gap if r²SCAN gives it over 0.3 eV at its one k-point. The others are averaged in, and the mean is unsound if they are the majority.", "By our own rule, a cell is partly crystallised if its cations' strongest Bragg peak is over half a perfect crystal's. Glassy ones have 0.15 to 0.4 of it, and some lie between.", "The hybrid's gaps of these glasses can miss those of real films by about 2 eV either way. Silica's is 9.9 eV against a measured 8.9 (Afanas'ev and Stesmans, 2000)."], "this_stack": {"electron_barrier_ev": 1.282, "hole_barrier_ev": 3.348, "r2scan_gap_at_one_k_point_ev": 1.552}, "mean_of_all_stacks": {"electron_barrier_ev": 1.495, "hole_barrier_ev": 3.135, "percent_with_a_gap": 100.0}, "partly_crystallised": false, "strongest_bragg_peak_of_the_cations": 0.129, "mean_atom_of_the_channel_faces": {"bonds_to_insulator_anions": 2.375, "bonds_to_insulator_cations": 0.375, "bonds_along_the_face": 0.0, "share_with_under_four_bonds": 0.0}, "largest_force_left_ev_angstrom": 0.118, "quench_ps": 13.8, "structure_from_learned_potential": {"lattice_angstrom": [[11.81, 0.0, 0.0], [0.0, 11.81, 0.0], [0.0, 0.0, 33.223]], "sites_fractional": [["In", 0.053, 0.0241, 0.4534], ["In", 0.2705, 0.2748, 0.4425], ["In", 0.0224, 0.5445, 0.4398], ["In", 0.2909, 0.7483, 0.4509], ["In", 0.5, 0.0267, 0.4359], ["In", 0.7519, 0.2276, 0.4399], ["In", 0.5024, 0.497, 0.4356], ["In", 0.7627, 0.7779, 0.4538], ["P", 0.1236, 0.3883, 0.4011], ["P", 0.3719, 0.1419, 0.3938], ["P", 0.1482, 0.8782, 0.4066], ["P", 0.3906, 0.6372, 0.395], ["P", 0.6406, 0.3731, 0.3985], ["P", 0.8988, 0.1156, 0.4037], ["P", 0.637, 0.8863, 0.4016], ["P", 0.8681, 0.6455, 0.402], ["In", 0.0049, 0.2551, 0.357], ["In", 0.2509, 0.0021, 0.3553], ["In", 0.0095, 0.7621, 0.3582], ["In", 0.2543, 0.5063, 0.3558], ["In", 0.5085, 0.2576, 0.3533], ["In", 0.7612, 0.0055, 0.356], ["In", 0.515, 0.7637, 0.3544], ["In", 0.7571, 0.5085, 0.3555], ["P", 0.125, 0.125, 0.311], ["P", 0.375, 0.375, 0.311], ["P", 0.125, 0.625, 0.311], ["P", 0.375, 0.875, 0.311], ["P", 0.625, 0.125, 0.311], ["P", 0.875, 0.375, 0.311], ["P", 0.625, 0.625, 0.311], ["P", 0.875, 0.875, 0.311], ["In", 0.0, 0.0, 0.2666], ["In", 0.25, 0.25, 0.2666], ["In", 0.0, 0.5, 0.2666], ["In", 0.25, 0.75, 0.2666], ["In", 0.5, 0.0, 0.2666], ["In", 0.75, 0.25, 0.2666], ["In", 0.5, 0.5, 0.2666], ["In", 0.75, 0.75, 0.2666], ["P", 0.125, 0.375, 0.2222], ["P", 0.375, 0.125, 0.2222], ["P", 0.125, 0.875, 0.2222], ["P", 0.375, 0.625, 0.2222], ["P", 0.625, 0.375, 0.2222], ["P", 0.875, 0.125, 0.2222], ["P", 0.625, 0.875, 0.2222], ["P", 0.875, 0.625, 0.2222], ["In", 0.0, 0.25, 0.1777], ["In", 0.25, 0.0, 0.1777], ["In", 0.0, 0.75, 0.1777], ["In", 0.25, 0.5, 0.1777], ["In", 0.5, 0.25, 0.1777], ["In", 0.75, 0.0, 0.1777], ["In", 0.5, 0.75, 0.1777], ["In", 0.75, 0.5, 0.1777], ["P", 0.125, 0.125, 0.1333], ["P", 0.375, 0.375, 0.1333], ["P", 0.125, 0.625, 0.1333], ["P", 0.375, 0.875, 0.1333], ["P", 0.625, 0.125, 0.1333], ["P", 0.875, 0.375, 0.1333], ["P", 0.625, 0.625, 0.1333], ["P", 0.875, 0.875, 0.1333], ["In", 0.0094, 0.9893, 0.0894], ["In", 0.2506, 0.2494, 0.0864], ["In", 0.0023, 0.4918, 0.0842], ["In", 0.2538, 0.74, 0.0882], ["In", 0.5076, 0.9961, 0.0891], ["In", 0.7544, 0.2474, 0.0879], ["In", 0.5002, 0.4986, 0.089], ["In", 0.7528, 0.7501, 0.086], ["P", 0.1128, 0.3487, 0.0381], ["P", 0.3942, 0.1305, 0.0451], ["P", 0.1321, 0.864, 0.0442], ["P", 0.3705, 0.6085, 0.0423], ["P", 0.6302, 0.3805, 0.0432], ["P", 0.8822, 0.1136, 0.0475], ["P", 0.6278, 0.8784, 0.0416], ["P", 0.878, 0.6248, 0.0383], ["In", 0.0189, 0.169, 0.991], ["In", 0.2845, 0.9851, 0.0066], ["In", 0.017, 0.7406, 0.9932], ["In", 0.2368, 0.48, 0.9967], ["In", 0.5042, 0.2667, 0.9965], ["In", 0.7675, 0.0, 0.9965], ["In", 0.4941, 0.7465, 0.003], ["In", 0.723, 0.5274, 0.9965], ["Ga", 0.846, 0.1802, 0.6292], ["Ga", 0.3159, 0.5095, 0.5047], ["O", 0.1763, 0.466, 0.739], ["Ga", 0.1585, 0.4903, 0.8779], ["O", 0.2616, 0.8806, 0.8255], ["Be", 0.9975, 0.7129, 0.8919], ["Be", 0.5622, 0.5317, 0.61], ["O", 0.4745, 0.1319, 0.8103], ["O", 0.4657, 0.4351, 0.6218], ["O", 0.8174, 0.8384, 0.9662], ["Ga", 0.9046, 0.7533, 0.8274], ["O", 0.6358, 0.7068, 0.8977], ["O", 0.0358, 0.1844, 0.7747], ["O", 0.8175, 0.9218, 0.5671], ["O", 0.3862, 0.2291, 0.5737], ["Ga", 0.0931, 0.0918, 0.6386], ["O", 0.8243, 0.8758, 0.7063], ["Be", 0.3872, 0.5631, 0.9222], ["Be", 0.766, 0.428, 0.6017], ["O", 0.9449, 0.829, 0.6224], ["Be", 0.9898, 0.5528, 0.6234], ["O", 0.3352, 0.0823, 0.9431], ["O", 0.1319, 0.6141, 0.9767], ["Ga", 0.3077, 0.2371, 0.9349], ["Ga", 0.7687, 0.2754, 0.952], ["Ga", 0.2607, 0.3035, 0.8465], ["Be", 0.9294, 0.5044, 0.6889], ["O", 0.2728, 0.2788, 0.792], ["O", 0.3784, 0.8642, 0.9748], ["Be", 0.0937, 0.6283, 0.5094], ["Ga", 0.855, 0.2732, 0.5467], ["Be", 0.0118, 0.8368, 0.5157], ["O", 0.0314, 0.777, 0.6895], ["O", 0.9394, 0.1184, 0.8756], ["Ga", 0.3293, 0.9359, 0.6525], ["O", 0.857, 0.0205, 0.6452], ["Be", 0.9973, 0.3079, 0.7636], ["Be", 0.2852, 0.5041, 0.7165], ["Be", 0.7267, 0.221, 0.8548], ["O", 0.5046, 0.5141, 0.9164], ["Be", 0.0065, 0.7205, 0.6485], ["Ga", 0.7634, 0.0499, 0.6931], ["Ga", 0.1487, 0.7885, 0.8073], ["O", 0.2652, 0.8789, 0.5973], ["O", 0.3162, 0.5268, 0.673], ["Ga", 0.3609, 0.3729, 0.5901], ["O", 0.3072, 0.6515, 0.5939], ["O", 0.5409, 0.4703, 0.6978], ["O", 0.7624, 0.4359, 0.5515], ["Ga", 0.4781, 0.2154, 0.7619], ["O", 0.68, 0.1501, 0.9742], ["Be", 0.5351, 0.0238, 0.7069], ["O", 0.4724, 0.7995, 0.5563], ["O", 0.1125, 0.6522, 0.7791], ["O", 0.8996, 0.2749, 0.7353], ["Be", 0.6007, 0.9166, 0.6343], ["O", 0.1862, 0.1144, 0.84], ["Be", 0.3913, 0.9105, 0.8355], ["O", 0.9733, 0.5688, 0.7265], ["O", 0.792, 0.3155, 0.825], ["O", 0.7364, 0.4769, 0.7724], ["O", 0.6312, 0.0142, 0.6056], ["O", 0.6004, 0.2864, 0.8571], ["Be", 0.1892, 0.0614, 0.9356], ["Be", 0.452, 0.5105, 0.6623], ["Be", 0.3354, 0.7787, 0.9429], ["O", 0.0035, 0.2184, 0.6405], ["O", 0.8534, 0.594, 0.821], ["O", 0.0148, 0.456, 0.6547], ["Be", 0.6071, 0.8172, 0.801], ["O", 0.0048, 0.3049, 0.539], ["O", 0.1059, 0.6547, 0.6238], ["Be", 0.4936, 0.4404, 0.7394], ["Ga", 0.0159, 0.7183, 0.7401], ["Ga", 0.5977, 0.4367, 0.5312], ["Ga", 0.0903, 0.4206, 0.5576], ["O", 0.1155, 0.3365, 0.8656], ["O", 0.7112, 0.0936, 0.8303], ["Be", 0.0657, 0.5218, 0.7576], ["O", 0.4023, 0.418, 0.5371], ["Ga", 0.9493, 0.9066, 0.674], ["Ga", 0.5399, 0.9079, 0.5171], ["O", 0.7715, 0.2307, 0.502], ["O", 0.3808, 0.4984, 0.7496], ["O", 0.5414, 0.3558, 0.7731], ["O", 0.157, 0.1926, 0.9242], ["O", 0.3693, 0.9901, 0.8715], ["Be", 0.5536, 0.6388, 0.9298], ["O", 0.4229, 0.6845, 0.9372], ["O", 0.2609, 0.8545, 0.6907], ["O", 0.0452, 0.7721, 0.8492], ["Be", 0.8152, 0.307, 0.7033], ["Be", 0.2365, 0.9862, 0.8618], ["O", 0.7289, 0.4229, 0.9431], ["O", 0.2087, 0.4192, 0.5988], ["Be", 0.9027, 0.9141, 0.9356], ["O", 0.9066, 0.0388, 0.9525], ["O", 0.1545, 0.1552, 0.4694], ["O", 0.8124, 0.4345, 0.6919], ["O", 0.885, 0.8165, 0.4981], ["O", 0.6208, 0.0441, 0.5336], ["Ga", 0.3173, 0.1374, 0.6979], ["O", 0.6126, 0.1382, 0.4614], ["Ga", 0.1639, 0.9332, 0.7211], ["O", 0.0896, 0.7439, 0.5386], ["O", 0.5141, 0.6249, 0.6422], ["O", 0.5725, 0.0948, 0.7438], ["Be", 0.4182, 0.0293, 0.9117], ["O", 0.344, 0.3383, 0.9735], ["Be", 0.3299, 0.1141, 0.5673], ["O", 0.8088, 0.6955, 0.5603], ["Be", 0.1023, 0.0253, 0.5515], ["Ga", 0.4913, 0.1738, 0.8635], ["O", 0.8526, 0.7085, 0.8824], ["O", 0.8557, 0.3392, 0.612], ["Be", 0.9727, 0.3458, 0.6364], ["Ga", 0.8124, 0.7334, 0.6139], ["O", 0.4337, 0.9115, 0.477], ["Be", 0.5463, 0.0521, 0.5743], ["O", 0.4219, 0.0189, 0.5676], ["Ga", 0.6493, 0.3893, 0.8124], ["Ga", 0.8301, 0.0155, 0.8547], ["O", 0.2478, 0.0931, 0.6484], ["O", 0.5395, 0.0769, 0.9042], ["Ga", 0.8694, 0.5584, 0.5421], ["O", 0.3421, 0.2181, 0.4975], ["Be", 0.8144, 0.8175, 0.5384], ["O", 0.7622, 0.2033, 0.6776], ["O", 0.2612, 0.5252, 0.921], ["O", 0.3857, 0.2563, 0.7204], ["Be", 0.6244, 0.155, 0.9281], ["O", 0.0701, 0.6008, 0.8981], ["Ga", 0.8277, 0.91, 0.7644], ["Be", 0.8839, 0.138, 0.9199], ["O", 0.6721, 0.8977, 0.771], ["Be", 0.1317, 0.8554, 0.9165], ["O", 0.0545, 0.9597, 0.5131], ["O", 0.6984, 0.6566, 0.7144], ["O", 0.1391, 0.0462, 0.979], ["O", 0.5932, 0.5403, 0.4875], ["Be", 0.9167, 0.9489, 0.5988], ["O", 0.8747, 0.7494, 0.7686], ["O", 0.2349, 0.0679, 0.7413], ["O", 0.5641, 0.2846, 0.5237], ["Ga", 0.7563, 0.6326, 0.7687], ["O", 0.5097, 0.8931, 0.816], ["O", 0.2114, 0.0964, 0.5479], ["Be", 0.4258, 0.2775, 0.528], ["Ga", 0.0789, 0.1802, 0.8764], ["Ga", 0.8674, 0.4418, 0.8051], ["O", 0.6298, 0.953, 0.6846], ["O", 0.6624, 0.7012, 0.8086], ["O", 0.9631, 0.5709, 0.499], ["O", 0.5628, 0.5687, 0.5631], ["O", 0.3831, 0.6525, 0.4968], ["Ga", 0.7172, 0.6287, 0.8571], ["O", 0.0098, 0.4207, 0.7857], ["O", 0.0079, 0.8143, 0.9296], ["Ga", 0.5959, 0.026, 0.7967], ["Ga", 0.6824, 0.5148, 0.6826], ["Be", 0.171, 0.6354, 0.9318], ["O", 0.4253, 0.0319, 0.6847], ["Ga", 0.7522, 0.7896, 0.9186], ["O", 0.8976, 0.6323, 0.6448], ["Be", 0.9252, 0.1544, 0.7503], ["Ga", 0.4457, 0.7194, 0.6085], ["O", 0.6879, 0.5031, 0.626], ["O", 0.8449, 0.0565, 0.7425], ["O", 0.2677, 0.4685, 0.8364], ["Ga", 0.1824, 0.7514, 0.5838], ["O", 0.059, 0.01, 0.6864], ["O", 0.1414, 0.6579, 0.465], ["O", 0.3667, 0.2594, 0.8822], ["Ga", 0.2704, 0.439, 0.782], ["Ga", 0.6945, 0.7983, 0.6918], ["O", 0.0362, 0.0168, 0.5927], ["O", 0.9796, 0.5175, 0.5788], ["O", 0.8777, 0.9121, 0.8172], ["O", 0.7487, 0.1855, 0.903], ["O", 0.3459, 0.4357, 0.4562], ["O", 0.8064, 0.9261, 0.8981], ["Be", 0.6394, 0.1773, 0.5069], ["Be", 0.3928, 0.8981, 0.5809], ["Ga", 0.2277, 0.5523, 0.6298], ["O", 0.8013, 0.1483, 0.577], ["O", 0.9204, 0.2507, 0.9467], ["O", 0.4624, 0.8698, 0.628], ["Ga", 0.1818, 0.1456, 0.7851], ["Ga", 0.6019, 0.4019, 0.9041], ["O", 0.6577, 0.487, 0.8574], ["O", 0.6863, 0.7977, 0.6362], ["O", 0.1693, 0.5166, 0.5233], ["O", 0.1604, 0.9737, 0.9008], ["O", 0.6401, 0.7844, 0.5036], ["Be", 0.2323, 0.1522, 0.5069], ["O", 0.619, 0.6493, 0.9724], ["Be", 0.7317, 0.0277, 0.5717], ["O", 0.0829, 0.8661, 0.7621], ["O", 0.5546, 0.2752, 0.9351], ["O", 0.2192, 0.7625, 0.9243], ["Ga", 0.5312, 0.6672, 0.5201]]}, "structure_after_r2scan": {"lattice_angstrom": [[11.81, 0.0, 0.0], [0.0, 11.81, 0.0], [0.0, 0.0, 33.223]], "sites_fractional": [["In", 0.0467, 0.0218, 0.4543], ["In", 0.2663, 0.2698, 0.4435], ["In", 0.0178, 0.5431, 0.4404], ["In", 0.2847, 0.7457, 0.452], ["In", 0.4941, 0.0232, 0.4368], ["In", 0.7447, 0.2234, 0.4409], ["In", 0.496, 0.4922, 0.4362], ["In", 0.7571, 0.7749, 0.4546], ["P", 0.1208, 0.3865, 0.4022], ["P", 0.3685, 0.1401, 0.3943], ["P", 0.1443, 0.8765, 0.4076], ["P", 0.3871, 0.6363, 0.3962], ["P", 0.6373, 0.3716, 0.3993], ["P", 0.8953, 0.115, 0.4044], ["P", 0.634, 0.8854, 0.4027], ["P", 0.8638, 0.6443, 0.4027], ["In", 0.0029, 0.2539, 0.3572], ["In", 0.2481, 0.9995, 0.3556], ["In", 0.0073, 0.7602, 0.3586], ["In", 0.2521, 0.5043, 0.3564], ["In", 0.5064, 0.2554, 0.3536], ["In", 0.7591, 0.0042, 0.3564], ["In", 0.5129, 0.7615, 0.3548], ["In", 0.7548, 0.5062, 0.3556], ["P", 0.125, 0.125, 0.311], ["P", 0.375, 0.375, 0.311], ["P", 0.125, 0.625, 0.311], ["P", 0.375, 0.875, 0.311], ["P", 0.625, 0.125, 0.311], ["P", 0.875, 0.375, 0.311], ["P", 0.625, 0.625, 0.311], ["P", 0.875, 0.875, 0.311], ["In", 0.0, 0.0, 0.2666], ["In", 0.25, 0.25, 0.2666], ["In", 0.0, 0.5, 0.2666], ["In", 0.25, 0.75, 0.2666], ["In", 0.5, 0.0, 0.2666], ["In", 0.75, 0.25, 0.2666], ["In", 0.5, 0.5, 0.2666], ["In", 0.75, 0.75, 0.2666], ["P", 0.125, 0.375, 0.2222], ["P", 0.375, 0.125, 0.2222], ["P", 0.125, 0.875, 0.2222], ["P", 0.375, 0.625, 0.2222], ["P", 0.625, 0.375, 0.2222], ["P", 0.875, 0.125, 0.2222], ["P", 0.625, 0.875, 0.2222], ["P", 0.875, 0.625, 0.2222], ["In", 0.0, 0.25, 0.1777], ["In", 0.25, 0.0, 0.1777], ["In", 0.0, 0.75, 0.1777], ["In", 0.25, 0.5, 0.1777], ["In", 0.5, 0.25, 0.1777], ["In", 0.75, 0.0, 0.1777], ["In", 0.5, 0.75, 0.1777], ["In", 0.75, 0.5, 0.1777], ["P", 0.125, 0.125, 0.1333], ["P", 0.375, 0.375, 0.1333], ["P", 0.125, 0.625, 0.1333], ["P", 0.375, 0.875, 0.1333], ["P", 0.625, 0.125, 0.1333], ["P", 0.875, 0.375, 0.1333], ["P", 0.625, 0.625, 0.1333], ["P", 0.875, 0.875, 0.1333], ["In", 0.0063, 0.9924, 0.0894], ["In", 0.2463, 0.2526, 0.0867], ["In", 0.9983, 0.4946, 0.0843], ["In", 0.2517, 0.7416, 0.0886], ["In", 0.5033, 0.9996, 0.0895], ["In", 0.7518, 0.2496, 0.0882], ["In", 0.4988, 0.4999, 0.0891], ["In", 0.7502, 0.7516, 0.0859], ["P", 0.1044, 0.3484, 0.0387], ["P", 0.3883, 0.1326, 0.0456], ["P", 0.1283, 0.865, 0.0448], ["P", 0.3654, 0.608, 0.0427], ["P", 0.6265, 0.3807, 0.043], ["P", 0.8745, 0.1136, 0.0478], ["P", 0.621, 0.8792, 0.0423], ["P", 0.872, 0.626, 0.0378], ["In", 0.0085, 0.172, 0.9912], ["In", 0.2765, 0.9886, 0.0072], ["In", 0.0129, 0.7428, 0.9947], ["In", 0.2305, 0.4805, 0.9989], ["In", 0.4959, 0.267, 0.9975], ["In", 0.7545, 0.0037, 0.9974], ["In", 0.4846, 0.75, 0.004], ["In", 0.7133, 0.5307, 0.9962], ["Ga", 0.8338, 0.1774, 0.6303], ["Ga", 0.3074, 0.5056, 0.5055], ["O", 0.1609, 0.4659, 0.7394], ["Ga", 0.143, 0.4923, 0.8797], ["O", 0.2474, 0.8788, 0.8276], ["Be", 0.9836, 0.7136, 0.8939], ["Be", 0.5512, 0.528, 0.6109], ["O", 0.4612, 0.1317, 0.8108], ["O", 0.4549, 0.4323, 0.6236], ["O", 0.7992, 0.8416, 0.9664], ["Ga", 0.8912, 0.7514, 0.8289], ["O", 0.622, 0.706, 0.8985], ["O", 0.0217, 0.1834, 0.7756], ["O", 0.8081, 0.919, 0.5683], ["O", 0.3767, 0.2264, 0.5759], ["Ga", 0.0816, 0.0885, 0.6397], ["O", 0.8126, 0.8725, 0.7076], ["Be", 0.3733, 0.5665, 0.9224], ["Be", 0.7564, 0.4259, 0.6027], ["O", 0.9335, 0.8259, 0.6237], ["Be", 0.9794, 0.5491, 0.625], ["O", 0.3214, 0.0829, 0.9445], ["O", 0.1243, 0.6136, 0.9793], ["Ga", 0.2945, 0.2379, 0.9363], ["Ga", 0.7551, 0.2793, 0.9523], ["Ga", 0.2459, 0.3073, 0.8479], ["Be", 0.9151, 0.5025, 0.69], ["O", 0.2546, 0.2798, 0.7937], ["O", 0.3693, 0.866, 0.9755], ["Be", 0.0859, 0.6247, 0.5107], ["Ga", 0.8449, 0.2696, 0.5476], ["Be", 0.0055, 0.8333, 0.516], ["O", 0.0191, 0.7741, 0.6909], ["O", 0.9253, 0.1196, 0.8768], ["Ga", 0.3182, 0.9316, 0.6536], ["O", 0.8451, 0.0178, 0.6464], ["Be", 0.9819, 0.3065, 0.7651], ["Be", 0.2712, 0.5032, 0.7174], ["Be", 0.7108, 0.2209, 0.8559], ["O", 0.4897, 0.5146, 0.9182], ["Be", 0.9955, 0.7178, 0.6497], ["Ga", 0.7515, 0.0472, 0.694], ["Ga", 0.1347, 0.7872, 0.8086], ["O", 0.2559, 0.8753, 0.5988], ["O", 0.3045, 0.5265, 0.6743], ["Ga", 0.3508, 0.3704, 0.5915], ["O", 0.2974, 0.649, 0.5953], ["O", 0.5272, 0.4705, 0.6995], ["O", 0.7541, 0.433, 0.5529], ["Ga", 0.4661, 0.2139, 0.7622], ["O", 0.6663, 0.1537, 0.9754], ["Be", 0.5238, 0.0211, 0.708], ["O", 0.4627, 0.7971, 0.5577], ["O", 0.0979, 0.6499, 0.7807], ["O", 0.8837, 0.2738, 0.7369], ["Be", 0.5895, 0.9133, 0.635], ["O", 0.1694, 0.1118, 0.8412], ["Be", 0.3772, 0.9111, 0.8366], ["O", 0.9572, 0.5667, 0.7281], ["O", 0.7768, 0.3167, 0.8271], ["O", 0.7222, 0.4762, 0.7736], ["O", 0.6209, 0.0109, 0.6066], ["O", 0.5844, 0.2857, 0.8577], ["Be", 0.1759, 0.0619, 0.9372], ["Be", 0.4397, 0.5094, 0.6634], ["Be", 0.3232, 0.7812, 0.9439], ["O", 0.9916, 0.2149, 0.6427], ["O", 0.8388, 0.5919, 0.8231], ["O", 0.002, 0.4526, 0.6566], ["Be", 0.5922, 0.8169, 0.8016], ["O", 0.9954, 0.3005, 0.5423], ["O", 0.0952, 0.6524, 0.6255], ["Be", 0.4789, 0.44, 0.7408], ["Ga", 0.0017, 0.716, 0.7415], ["Ga", 0.59, 0.4324, 0.5323], ["Ga", 0.0808, 0.4183, 0.5588], ["O", 0.1016, 0.3378, 0.8682], ["O", 0.6971, 0.0941, 0.8315], ["Be", 0.0507, 0.5199, 0.7585], ["O", 0.3918, 0.4137, 0.5386], ["Ga", 0.9367, 0.9036, 0.6748], ["Ga", 0.5312, 0.9018, 0.5176], ["O", 0.7622, 0.2268, 0.5032], ["O", 0.3652, 0.4963, 0.7511], ["O", 0.5268, 0.3547, 0.7739], ["O", 0.1429, 0.1928, 0.9262], ["O", 0.3554, 0.9934, 0.8722], ["Be", 0.5396, 0.6395, 0.9306], ["O", 0.4099, 0.6873, 0.937], ["O", 0.2486, 0.8521, 0.6921], ["O", 0.0319, 0.7703, 0.8507], ["Be", 0.7999, 0.3049, 0.7043], ["Be", 0.2216, 0.9866, 0.8629], ["O", 0.7149, 0.426, 0.9426], ["O", 0.1982, 0.4163, 0.6005], ["Be", 0.8867, 0.9159, 0.9365], ["O", 0.8926, 0.0405, 0.9531], ["O", 0.1483, 0.1525, 0.4705], ["O", 0.7983, 0.4325, 0.6933], ["O", 0.8786, 0.8133, 0.4994], ["O", 0.6113, 0.0383, 0.5346], ["Ga", 0.3042, 0.1325, 0.6994], ["O", 0.6045, 0.1365, 0.4626], ["Ga", 0.1504, 0.9302, 0.7222], ["O", 0.0806, 0.74, 0.5398], ["O", 0.5039, 0.6222, 0.6431], ["O", 0.561, 0.0939, 0.7444], ["Be", 0.4038, 0.0303, 0.9129], ["O", 0.332, 0.3361, 0.9757], ["Be", 0.3204, 0.1115, 0.5688], ["O", 0.802, 0.6929, 0.5613], ["Be", 0.0929, 0.0226, 0.5525], ["Ga", 0.4753, 0.1726, 0.8642], ["O", 0.8393, 0.7085, 0.8839], ["O", 0.8438, 0.3364, 0.6142], ["Be", 0.9611, 0.3422, 0.6378], ["Ga", 0.8017, 0.7295, 0.6148], ["O", 0.4243, 0.9089, 0.4781], ["Be", 0.5365, 0.0482, 0.575], ["O", 0.4118, 0.0161, 0.5694], ["Ga", 0.6339, 0.3884, 0.8133], ["Ga", 0.8174, 0.0163, 0.8552], ["O", 0.2358, 0.0893, 0.65], ["O", 0.525, 0.0787, 0.9057], ["Ga", 0.8617, 0.5554, 0.5428], ["O", 0.3358, 0.2125, 0.4993], ["Be", 0.8111, 0.8144, 0.5399], ["O", 0.7497, 0.2005, 0.6787], ["O", 0.2482, 0.5274, 0.9219], ["O", 0.3702, 0.253, 0.7217], ["Be", 0.6103, 0.1577, 0.9291], ["O", 0.0556, 0.602, 0.9014], ["Ga", 0.8152, 0.9078, 0.7655], ["Be", 0.8692, 0.1397, 0.9208], ["O", 0.6595, 0.8971, 0.7724], ["Be", 0.117, 0.8566, 0.9182], ["O", 0.0475, 0.9564, 0.5142], ["O", 0.6851, 0.6555, 0.7154], ["O", 0.1268, 0.0458, 0.9807], ["O", 0.5855, 0.5346, 0.4888], ["Be", 0.9068, 0.946, 0.5997], ["O", 0.8611, 0.7468, 0.7702], ["O", 0.2207, 0.0648, 0.743], ["O", 0.5556, 0.2803, 0.5262], ["Ga", 0.7417, 0.6317, 0.7696], ["O", 0.4955, 0.8934, 0.8172], ["O", 0.2021, 0.0938, 0.5494], ["Be", 0.4171, 0.2739, 0.5298], ["Ga", 0.0652, 0.1807, 0.878], ["Ga", 0.8526, 0.441, 0.8061], ["O", 0.6178, 0.9502, 0.6857], ["O", 0.6486, 0.7014, 0.8094], ["O", 0.9568, 0.5666, 0.5002], ["O", 0.5532, 0.5643, 0.5644], ["O", 0.3741, 0.6488, 0.4989], ["Ga", 0.7016, 0.6278, 0.8577], ["O", 0.9955, 0.4193, 0.7872], ["O", 0.9934, 0.8162, 0.9312], ["Ga", 0.5831, 0.0257, 0.7974], ["Ga", 0.6687, 0.5133, 0.6835], ["Be", 0.1586, 0.6353, 0.9341], ["O", 0.4122, 0.0264, 0.6871], ["Ga", 0.7376, 0.7911, 0.9188], ["O", 0.8873, 0.6291, 0.6462], ["Be", 0.9118, 0.1529, 0.751], ["Ga", 0.4369, 0.7164, 0.6089], ["O", 0.6766, 0.4997, 0.6271], ["O", 0.8324, 0.0542, 0.7436], ["O", 0.2511, 0.4709, 0.8376], ["Ga", 0.173, 0.7481, 0.5848], ["O", 0.0461, 0.0068, 0.6876], ["O", 0.1349, 0.6559, 0.4668], ["O", 0.3508, 0.2588, 0.8832], ["Ga", 0.2526, 0.4394, 0.7831], ["Ga", 0.6832, 0.7964, 0.6926], ["O", 0.0257, 0.0135, 0.5938], ["O", 0.9701, 0.5146, 0.5804], ["O", 0.8639, 0.9101, 0.8185], ["O", 0.734, 0.1875, 0.9039], ["O", 0.3396, 0.4315, 0.4575], ["O", 0.7921, 0.9276, 0.8985], ["Be", 0.6302, 0.1748, 0.508], ["Be", 0.3831, 0.8952, 0.5821], ["Ga", 0.2173, 0.5502, 0.6306], ["O", 0.7896, 0.1453, 0.5782], ["O", 0.9064, 0.2525, 0.9477], ["O", 0.4525, 0.8663, 0.6295], ["Ga", 0.1676, 0.145, 0.7864], ["Ga", 0.5863, 0.4033, 0.9044], ["O", 0.6366, 0.4886, 0.8574], ["O", 0.676, 0.7949, 0.6372], ["O", 0.1614, 0.5137, 0.525], ["O", 0.1472, 0.9744, 0.9024], ["O", 0.629, 0.7779, 0.5037], ["Be", 0.2251, 0.1475, 0.508], ["O", 0.6058, 0.6505, 0.973], ["Be", 0.7211, 0.024, 0.5723], ["O", 0.0697, 0.864, 0.7634], ["O", 0.5411, 0.2775, 0.9359], ["O", 0.2043, 0.764, 0.9273], ["Ga", 0.5227, 0.6614, 0.5206]]}, "definitions": "The barrier for holes is the channel's valence edge less the insulator's, and that for electrons is the insulator's conduction edge less the channel's. By our own rule, the glass's valence edge passes over one filled level for every 20 anions, which in oxides usually puts it 0.2 to 0.7 eV under the highest, and with nitrogen can put it further. Its conduction edge passes over up to as many empty levels that are spread over fewer than ten atoms.", "run_times": ["r²SCAN and HSE06 on the channel's crystal in our DFT code (8 atoms): 28 s on 16 vCPUs (AMD EPYC).", "melt, quench and vibrations of the glass with PET-MAD, 6 runs (135 atoms): 3,420 to 3,479 s each on 4 vCPUs (AMD EPYC).", "r²SCAN relaxation of the glass in our DFT code, 6 runs (135 atoms): 154 to 451 s each on 16 vCPUs (AMD EPYC).", "levels of the glass in our DFT code, once with HSE06 and twice with dielectric-dependent PBE0, 6 runs (135 atoms): 289 to 646 s each on 16 vCPUs (AMD EPYC, Intel Xeon).", "melt and quench of the insulator on the channel with PET-MAD, 10 runs (289 atoms): 1,224 to 2,544 s each on 16 vCPUs (AMD EPYC).", "r²SCAN relaxation of the stack in our DFT code, 10 runs (289 atoms): 226 to 557 s each on 16 vCPUs (AMD EPYC, Intel Xeon)."]}